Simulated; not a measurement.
{"formula": "LiNd2IrO6", "space_group": "P2_1/c", "property": "dielectric response", "method": {"name": "r²SCAN finite displacements for the vibrations and the Born charges, by forces and Berry phases, and HSE06 perturbation theory for the electronic permittivity, at 0 K, in its magnetic order and averaged over that order's domains", "program": "our DFT code", "known_error": "In our tests of this method on magnetic insulators in which HSE06 gave a value, most of them with a U, the electronic permittivity was typically 5% from the measured one (12 crystals, whose mean errors reached 10%), and the static one typically 7% (15, many measured at room temperature, whose mean errors reached 21%), but no tested crystal had 4f in the core or had a moment on a 4d or 5d metal."}, "notes": ["Perturbation theory here doesn't take r²SCAN with spin, so the electronic permittivity is HSE06's, on the same structure.", "The indices and the reflectance, at normal incidence, hold well below the gap and above the vibrations, and the polarisability is by Clausius and Mossotti's relation. A single permittivity is a mean over directions, and the single index and the reflectance follow from the mean electronic permittivity. The principal indices are listed lowest first, and the birefringence is their spread.", "Tensors have x along a and y in the plane of a and b, and a Born tensor is that of the atom at its site's listed position, with a row for each direction of the field. An element's sites are numbered in the structure's order.", "The listed frequencies are harmonic, at Γ and transverse, with each degenerate set given once. Stability away from Γ wasn't calculated.", "The values leave out spin–orbit coupling.", "The remaining notes are on the crystal's structure and ground state.", "Nd is calculated as trivalent, with its 4f electrons held in the core, so their moment and levels are left out. Its PAW file is pslibrary's, regenerated with an added f projector that was set by agreement with VASP.", "The ground state's values with spin–orbit coupling are our DFT code's without it, plus the changes that VASP finds in r²SCAN, since our DFT code can't add it with our PAW files that hold 4f electrons in the core.", "The magnetic orders were compared without spin–orbit coupling, which is strong on Ir, and can change which is lowest.", "r²SCAN can choose the wrong magnetic order, or give one to a crystal that really has none."], "caution": "Some of these results are doubtful; see the notes after them.", "structure": {"cell": {"a": 5.4, "b": 5.726, "c": 9.342, "beta": 123.53}, "sites": [["Li", "2a", 0, 0, 0], ["Nd", "4e", 0.2296, 0.0693, 0.7457], ["Ir", "2d", 0.5, 0, 0.5], ["O", "4e", 0.1523, 0.1906, 0.4515], ["O", "4e", 0.2747, 0.7162, 0.4527], ["O", "4e", 0.3421, 0.0261, 0.2514]], "relaxed_in": "r²SCAN", "starting_structure": "a measured one from the Crystallography Open Database"}, "values": {"static_permittivity": 18.9, "electronic_permittivity": 5.2, "ionic_permittivity": 13.7, "refractive_index": 2.28, "principal_refractive_indices": [2.2, 2.302, 2.336], "birefringence": 0.135, "reflectance_below_the_gap": 0.152, "electronic_polarisability_Å3_per_formula_unit": 16.8, "static_permittivity_tensor": [[21.0, 0, 0.8], [0, 19.3, 0], [0.8, 0, 16.3]], "electronic_permittivity_tensor": [[5.1, 0, 0.23], [0, 5.46, 0], [0.23, 0, 5.04]], "born_charges_e": [{"site": "Li", "mean": 1.5, "tensor": [[1.44, 0.08, -0.2], [-0.22, 1.61, 0.08], [0.22, 0.01, 1.47]]}, {"site": "Nd", "mean": 4.1, "tensor": [[4.26, -0.03, 0.3], [0.49, 4.19, 0.36], [-0.06, 0.46, 3.86]]}, {"site": "Ir", "mean": 4.62, "tensor": [[4.27, 1.15, 0.24], [1.67, 5.11, 0.75], [1.02, 0.46, 4.49]]}, {"site": "O1", "mean": -2.33, "tensor": [[-2.9, 0.18, -0.43], [0.11, -2.11, 0.12], [-0.49, -0.08, -1.97]]}, {"site": "O2", "mean": -2.54, "tensor": [[-2.13, -0.68, -0.53], [-0.61, -3.34, -0.65], [-0.49, -0.4, -2.15]]}, {"site": "O3", "mean": -2.3, "tensor": [[-2.08, 0.19, 0.64], [0.26, -2.1, 0.12], [0.42, 0.38, -2.71]]}], "infrared_active_frequencies_cm-1": [78, 100, 107, 138, 141, 155, 158, 170, 175, 258, 267, 300, 310, 315, 320, 336, 339, 348, 348, 359, 368, 392, 399, 423, 431, 443, 465, 562, 562, 563, 586, 593, 617], "permittivity_that_each_adds": [0.0, 0.0, 0.16, 2.75, 0.36, 0.83, 0.48, 0.87, 0.78, 0.98, 0.37, 0.09, 0.65, 0.0, 0.45, 0.19, 0.4, 0.52, 0.59, 0.08, 0.48, 0.52, 0.3, 0.54, 0.24, 0.01, 0.01, 0.1, 0.21, 0.35, 0.11, 0.11, 0.15], "other_optical_frequencies_cm-1": [97, 102, 134, 143, 149, 164, 231, 236, 262, 271, 291, 292, 354, 365, 386, 419, 421, 450, 527, 548, 572, 611, 644, 685], "highest_polar_longitudinal_frequency_cm-1": 703}, "ground_state": {"method": "r²SCAN", "program": "our DFT code", "energy_above_hull_meV_per_atom": 0, "magnetic_order_without_4f_moments": "antiferromagnetic"}, "notes_on_the_results": {"notes": ["Of the 13.7 that the ions add to the mean permittivity, 2.75 comes from the vibration at 138 cm⁻¹ (kinetic energy 47% Nd, 42% Ir and 11% O). The lowest vibration that adds 0.1 or more is at 107 cm⁻¹ (51% Ir and 39% Nd), and adds 0.16. The polar vibrations' mean frequency, weighted by what each adds and taken over inverse squares, is 198 cm⁻¹.", "The lowest optical vibration's kinetic energy is 55% Nd, 33% Ir and 12% O, and the highest one's 100% O.", "Where the gap without exact exchange is narrow or closed, as it is here, HSE06's electronic permittivity can be far off.", "The structure's symmetry forbids piezoelectricity.", "A comparison in PBEsol, with a U of 2.5 eV on Ir, on the crystal relaxed again, gave no result. One of its runs stopped before its end. That relaxation, and any run in PBEsol with phonons or Berry phases, count in this record's times, but not in its values.", "The remaining notes are on the crystal's structure and ground state.", "The ground state's band edges weren't searched for again with spin–orbit coupling, so its gap with that may be too wide.", "Without a U, the gap in r²SCAN of a compound with moments on an open d shell can be several times too narrow.", "By the formula's charges, its Ir has four 5d electrons, and in an octahedron spin–orbit coupling usually leaves such an ion with no moment (J = 0). So the real crystal may well have no moments on Ir, and no order of them. In our tests K₂OsBr₆ and Ba₂YIrO₆ kept their moments even with the coupling, though both are really non-magnetic (Warzanowski et al., doi:10.1103/PhysRevB.108.125120, 2023; and Hammerath et al., arXiv:1707.06027, 2017)."]}, "run_times": {"this_property": ["Our DFT code, r²SCAN finite-difference Γ-point phonons with their ground state (40 atoms, 80 k-points, spin-polarised): 4.2 h on 16 vCPUs (AMD EPYC).", "Our DFT code, r²SCAN single point with Berry-phase polarisation, 61 runs (40 atoms, 140 k-points, spin-polarised): 56 s to 3.2 min each on 16 vCPUs, summing to 2.6 h.", "Our DFT code, HSE06 single point (40 atoms, 16 k-points, spin-polarised): 26 min on 16 vCPUs (AMD EPYC).", "Our DFT code, HSE06 DFPT permittivity and Born charges with their ground state (40 atoms, 16 k-points, spin-polarised): 83 min on 32 vCPUs (AMD EPYC).", "Our DFT code, PBEsol+U single point, 4 runs (40 atoms, spin-polarised): from 21 s (24 k-points) to 56 s (96 k-points) on 16 vCPUs (AMD EPYC), summing to 2.4 min.", "Our DFT code, PBEsol+U search for the lowest filling of the orbitals (40 atoms, 6 k-points, spin-polarised, light settings): 2.3 min on 4 vCPUs (AMD EPYC).", "Our DFT code, PBEsol+U relaxation (40 atoms, 36 k-points, spin-polarised, 6 steps): 4.5 min on 16 vCPUs (AMD EPYC).", "Our DFT code, PBEsol+U single point with band energies, 3 runs (40 atoms, 84 k-points, spin-polarised): from 1.8 min (bands at 37 k-points) to 3.2 min (bands at 100 k-points) on 16 vCPUs (AMD EPYC), summing to 7.1 min.", "Our DFT code, PBEsol+U DFPT Γ-point phonons, permittivity and Born charges with their ground state, unfinished (40 atoms, 84 k-points, spin-polarised): 2.0 h on 32 vCPUs (AMD EPYC).", "Together these used 227 vCPU-hours."]}}